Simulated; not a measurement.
{"formula": "Nb3W13", "space_group": "Amm2", "property": "Bader charges", "method": {"name": "r²SCAN, with Bader's analysis of the density", "program": "our DFT code", "known_error": "In our tests on over 100 crystals, our DFT code's and VASP's mean charges of an element differed by 0.01 e in the median, and by about 0.3 e at most, in perchlorates, where our DFT code's match a calculation with all the electrons."}, "notes": ["Sites are numbered by element in the order of the structure's list, and are given only where an element's atoms differ by 0.05 e or more.", "A Bader charge is not an oxidation state: in a salt it's usually smaller, and in an alloy it also counts how the atoms share the space.", "Our own script averages the atoms' charges, and gives any maximum of the density on a bond between two like atoms of a non-metal or metalloid to those atoms.", "Electrons between the atoms, as in an electride, count as an atom's unless the density has a maximum there.", "The values leave out spin–orbit coupling."], "values": {"mean_charges_e": {"Nb": 0.72, "W": -0.17}, "charges_of_unlike_sites_e": {"W1": -0.17, "W2": -0.13, "W3": -0.26, "W4": -0.04, "W5": -0.26, "W6": -0.17, "W7": -0.17}, "mean_basin_volumes_Å3": {"Nb": 13.8, "W": 16.8}}, "structure": {"cell": {"a": 6.379, "b": 9.028, "c": 9.018}, "sites": [["Nb", "2a", 0, 0, 0], ["Nb", "4c", 0.2509, 0, 0.2523], ["W", "2a", 0, 0, 0.5036], ["W", "2b", 0.5, 0, 0.5037], ["W", "2b", 0.5, 0, 0.9992], ["W", "4c", 0.251, 0, 0.7505], ["W", "4d", 0, 0.2476, 0.7517], ["W", "4e", 0.5, 0.2478, 0.7514], ["W", "8f", 0.251, 0.2489, 0.5014]], "relaxed_in": "r²SCAN", "starting_structure": "a calculated one from the Alexandria database"}, "ground_state": {"method": "r²SCAN", "program": "our DFT code", "energy_above_hull_meV_per_atom": 11, "magnetic_order": "none"}, "run_times": {"this_property": ["Our DFT code, r²SCAN single point with Bader charges (16 atoms, 320 k-points): 83 s on 16 vCPUs (Intel Xeon)."]}}